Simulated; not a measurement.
{"formula": "CuAgAuAl", "space_group": "F-43m", "property": "relaxed structure and formation energy", "method": {"name": "r²SCAN", "program": "our DFT code", "known_error": "On alloys and other crystals with few anions or none in our tests, it missed measured formation enthalpies by 0.05 eV per atom and volumes by 1.5% on average. Its competing phases and elements may have used any of our builds. Put on one zero, their energies agreed within 0.13 meV per atom in nine of ten, but about one magnetic run in fifty ended in another state."}, "notes": ["A learned potential took the relaxation's first steps, and DFT finished it. No distortion of lower symmetry was looked for, except any that an order of spins or orbitals brings, so the crystal may be unstable against one.", "The values with spin–orbit coupling rest on a further run, with no atom moved. All the others leave it out. In our tests on six compounds, our DFT code and VASP differed by 0.01 eV per atom on average in the coupling's effect on the formation energy.", "The hull is built from a list of measured and predicted phases of these elements, in the same method. Most of those were relaxed by a learned potential and then loosely by DFT, which in a few left the potential's cell as it was.", "In our tests the cohesive energies of 22 transition metals missed by 0.4 eV per atom on average, and a compound carries its elements' errors in proportion.", "The states at the Fermi level are averaged over about 0.1 eV.", "The formation energy is relative to fcc Cu, fcc Ag, fcc Au and fcc Al.", "Our list of phases has no other structure of this formula, so none was compared."], "structure": {"cell": {"a": 6.221}, "sites": [["Cu", "4a", 0, 0, 0], ["Ag", "4c", 0.25, 0.25, 0.25], ["Au", "4d", 0.75, 0.75, 0.75], ["Al", "4b", 0.5, 0.5, 0.5]], "relaxed_in": "r²SCAN", "before_relaxation": {"source": "a calculated one from the Alexandria database", "space_group": "F-43m", "cell": {"a": 6.296}, "sites": [["Cu", "4a", 0, 0, 0], ["Ag", "4c", 0.25, 0.25, 0.25], ["Au", "4d", 0.75, 0.75, 0.75], ["Al", "4b", 0.5, 0.5, 0.5]]}}, "values": {"formation_energy_eV_per_atom": -0.167, "energy_above_hull_meV_per_atom": 61, "cohesive_energy_eV_per_atom": 3.61, "band_gap_eV": 0.0, "states_at_fermi_level_per_eV_per_atom": 0.25, "unenhanced_sommerfeld_coefficient_mJ_per_K2_per_mol_of_atoms": 0.59, "density_g_per_cm3": 10.91, "volume_Å3_per_atom": 15.05, "magnetic_order": "none", "formation_energy_with_spin_orbit_eV_per_atom": -0.18, "band_gap_with_spin_orbit_eV": 0.0, "states_at_fermi_level_with_spin_orbit_per_eV_per_atom": 0.25, "dimensions_of_bonding": 3, "is_polar": false, "nearest_neighbours_Å": {"Ag–Al": 2.69, "Cu–Ag": 2.69, "Cu–Au": 2.69}, "neighbours": {"Cu": "4 Au at 2.69 Å, 4 Ag at 2.69 Å and 6 Al at 3.11 Å", "Ag": "4 Cu at 2.69 Å, 4 Al at 2.69 Å and 6 Au at 3.11 Å", "Au": "4 Cu at 2.69 Å, 4 Al at 2.69 Å and 6 Ag at 3.11 Å", "Al": "4 Ag at 2.69 Å, 4 Au at 2.69 Å and 6 Cu at 3.11 Å"}, "lowest_mixture_of_other_formulas": [{"formula": "Cu2AuAl", "space_group": "Pmmn", "share_of_atoms": 0.5, "formation_energy_eV_per_atom": -0.245, "structure_is_by_analogy": true}, {"formula": "Ag3Au", "space_group": "Pm-3m", "share_of_atoms": 0.2, "formation_energy_eV_per_atom": -0.059, "structure_is_from": "the Materials Project"}, {"formula": "AuAl2", "space_group": "Fm-3m", "share_of_atoms": 0.188, "formation_energy_eV_per_atom": -0.483, "structure_is_from": "the Materials Project"}, {"formula": "Ag8Au", "space_group": "I4/mmm", "share_of_atoms": 0.113, "formation_energy_eV_per_atom": -0.03, "structure_is_from": "Alexandria"}], "energy_above_that_mixture_meV_per_atom": 61}, "notes_on_the_results": {"notes": ["No lower state came from starting with parallel spins."]}, "run_times": {"relaxation_and_ground_state": ["The learned potential PET-MAD, first guess at the structure, which DFT may not use (4 atoms): 24 s on 4 vCPUs (Intel Xeon).", "Our DFT code, r²SCAN single point, 4 runs (4 atoms): from 5 s to 8 s (both of those: 8×8×8 k-mesh, spin-polarised, light settings) on 4 vCPUs (AMD EPYC), summing to 24 s.", "Our DFT code, r²SCAN relaxation, 2 runs (4 atoms, 4 steps): 7 s (9×9×9 k-mesh) and 15 s (15×15×15 k-mesh) on 4 vCPUs (AMD EPYC).", "Our DFT code, r²SCAN single point with band energies (4 atoms, 9×9×9 k-mesh, bands at 132 k-points): 12 s on 4 vCPUs (AMD EPYC).", "Our DFT code, r²SCAN single point with density of states (4 atoms, 13×13×13 k-mesh): 12 s on 4 vCPUs (AMD EPYC).", "Our DFT code, r²SCAN+SOC single point with density of states (4 atoms, 13×13×13 k-mesh): 11 s on 16 vCPUs (AMD EPYC).", "Together these used 9.2 vCPU-minutes."]}}